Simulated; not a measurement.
{"formula": "CdZnSeS", "space_group": "P3m1", "property": "elastic stiffness", "method": {"name": "r²SCAN, from the stresses under strains of about 1% with the atoms relaxed, at 0 K", "program": "dft", "known_error": "In our tests of r²SCAN on semiconductors and insulators without moments, the bulk modulus was typically 6% from the measured one (167 crystals), and the shear modulus 4%, mostly too high (57)."}, "notes": ["The constants are the independent ones, in Voigt's notation, with x along a and y in the plane of a and b.", "The first three moduli are a polycrystal's, as Hill's means of Reuss's and Voigt's bounds, and they give the sound speeds and the Debye temperature. The hydrostatic bulk modulus is a single crystal's, in the limit of zero pressure. The minimum conductivity is Cahill's estimate of what vibrations alone would carry in the same solid fully disordered, at high temperature, and isn't the crystal's.", "An elastically stable crystal can still have unstable vibrations.", "The remaining notes are on the crystal's structure and ground state.", "The gap in r²SCAN is typically 20 to 30% too narrow, by our tests."], "values": {"bulk_modulus_GPa": 59.8, "shear_modulus_GPa": 21.5, "young_modulus_GPa": 57.6, "poisson_ratio": 0.34, "elastically_stable": true, "elastic_constants_GPa": {"C11": 84.7, "C12": 45.0, "C13": 41.1, "C33": 120, "C44": 18.3, "C14": -0.5}, "density_g_per_cm3": 5.0, "hydrostatic_bulk_modulus_GPa": 59.3, "bulk_modulus_bounds_GPa": [59.3, 60.4], "shear_modulus_bounds_GPa": [20.9, 22.1], "universal_anisotropy_index": 0.31, "bulk_over_shear_modulus": 2.79, "young_moduli_along_x_y_z_GPa": [57.0, 57.0, 93.6], "linear_compressibilities_along_x_y_z_per_TPa": [6.47, 6.47, 3.91], "longitudinal_sound_speed_km_per_s": 4.2, "transverse_sound_speed_km_per_s": 2.07, "mean_sound_speed_km_per_s": 2.33, "debye_temperature_K": 240, "minimum_lattice_thermal_conductivity_W_per_m_K": 0.56}, "structure": {"cell": {"a": 4.041, "c": 6.775}, "sites": [["Cd", "1a", 0, 0, 0], ["Zn", "1b", "1/3", "2/3", 0.4721], ["Se", "1b", "1/3", "2/3", 0.833], ["S", "1a", 0, 0, 0.3733]], "relaxed_in": "r²SCAN", "starting_structure": "a calculated one from the Materials Project"}, "ground_state": {"method": "r²SCAN", "program": "dft", "energy_above_hull_meV_per_atom": 87, "magnetic_order": "none"}, "run_times": {"this_property": ["r²SCAN relaxation in a fixed cell for the elastic constants, 4 runs (4 atoms, 240 k-points, 4 steps): 28 to 30 s each on 4 vCPUs (AMD EPYC), summing to 2.0 min."]}}